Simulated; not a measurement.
{"formula": "TiO2", "space_group": "P2_1/c", "property": "point defect", "of": {"defect": "interstitial H"}, "method": {"name": "r²SCAN supercell at one k-point, searched from several starting structures in PBEsol, corrected for its size, and set against HSE06's band edges", "program": "VASP 6.6.1, with our DFT code for the band edges and the permittivity, and pydefect 0.10.1 for the correction"}, "notes": ["Charges from +1 to −1 were calculated, in a supercell of 96 atoms whose images lie 10.1 Å apart. There, at one mean-value k-point, away from Γ, VASP relaxed 13 defect structures with PBEsol, and then, with r²SCAN, the best at each charge that the defect held. A relaxation stops, often at its first step in the second functional, once it is predicted to gain under 4 meV more in the first or 8 meV in the second, and that gain is counted. One that runs out of steps may have up to 50 meV left. The size correction (after Kumagai and Oba) uses a static permittivity of 21 to 30 by axis.", "Only its likeliest places were calculated, so a lower one may have been missed. Only the nearest neighbours are listed, so longer bonds may be left out. In such a compound of Ti, HSE06's gap may be too wide as well as too narrow, and the levels' depths err with it. The edges' error also passes into the formation energies of charged states, and of those with a shallow or localised carrier.", "The remaining notes are on the crystal's structure and ground state.", "The gap in r²SCAN is typically 20 to 30% too narrow, by our tests."], "structure": {"cell": {"a": 4.804, "b": 4.866, "c": 5.04, "beta": 99.87}, "sites": [["Ti", "4e", 0.223, 0.0545, 0.2855], ["O", "4e", 0.0537, 0.742, 0.5366], ["O", "4e", 0.4365, 0.1777, 0.6477]], "relaxed_in": "r²SCAN", "starting_structure": "a calculated one from the Materials Project"}, "values": {"host_band_gap_eV": 3.84, "stable_charges": [1, 0], "further_charges_may_be_stable": true, "transition_levels": [{"charges": "+1/0", "above_valence_band_eV": 3.44, "below_conduction_band_eV": 0.4, "kind": "electron localised at the defect"}], "formation_energy_with_fermi_level_at_valence_band_top_eV": {"+1": -1.62, "0": 1.82, "-1": 5.76}, "formation_energy_with_fermi_level_in_mid_gap_eV": 0.3, "growth_for_these_energies": {"favours_the_defect": "most", "chemical_potentials_from_elements_at_0_K_eV": {"H": -0.71}, "in_equilibrium_with": ["H₂ gas at 1000 K and 1 bar"]}, "unpaired_electrons": {"+1": 0, "0": 1}, "capture_of_a_carrier": {"charge_before": 0, "captures": "hole", "zero_phonon_line_eV": 3.44, "relaxation_energy_eV": 0.42, "mean_phonon_energy_meV": 81, "huang_rhys_factor": 5.2, "classical_barrier_to_nonradiative_capture_eV": 5.36, "emission_peak_if_radiative_eV": 3.02, "emission_width_at_300_K_eV": 0.46}}, "ground_state": {"method": "r²SCAN", "program": "our DFT code", "energy_above_hull_meV_per_atom": 41, "magnetic_order": "none"}, "notes_on_the_results": {"notes": ["Aligned by the mean electrostatic potential, HSE06's valence-band top lies 0.60 eV below r²SCAN's, and its conduction-band bottom 0.56 eV above r²SCAN's, whose gap is 2.68 eV with the supercell's settings. Unless it is said below, a deep level stays put while those edges move, so its depth changes by that edge's shift.", "At the level (+1/0) the electron is localised on a single Ti (one with 7 O neighbours). Its energy is taken from the orbital that it fills, in the distorted cell with that orbital empty, since r²SCAN would spread it out, and moves with the conduction-band bottom from r²SCAN to HSE06. It isn't known whether the defect can turn negative, since no starting structure put a second electron into the first one's distortion.", "At a charge of +1, it has 1 O at 0.98 Å. At a charge of 0 the defect has the localised electron. 66% of its orbital is on one Ti. The Ti's 7 bonds to O, of 1.96 to 2.12 Å, change by between −0.01 and +0.08 Å.", "At a charge of −1 it or the atoms near it can rearrange, but the best such structure that was found misses being stable by 0.10 eV where it comes nearest: it has 2 Ti at 1.75 to 1.84 Å and 3 O at 1.92 to 2.06 Å.", "At a charge of 0 the defect can capture a hole from the valence-band top, which frees 3.44 eV. The atoms then move, by 0.8 amu^½ Å in mass-weighted distance, and give 0.42 eV to phonons, so the emission peaks at 3.02 eV. Of that relaxation, 0.19 eV is the correction for the cell's size, mostly for the ions' polarisation beyond it. The motion and its forces are only those within the cell. By the forces that set off that motion, the phonons' mean energy is 81 meV, and so the Huang–Rhys factor is 5.2. That makes the band 0.44 eV wide at half its height in the cold, and 0.46 eV at 300 K. The two states' parabolas cross 5.4 eV up, which is the classical barrier to capture without light. Any error in HSE06's gap passes into these energies. Stiff modes rule the phonons' mean energy, so the Huang–Rhys factor is a lower bound. In our tests in GaN, this method's emission peaks were 0.15 to 0.9 eV too low.", "H₂ is taken as no richer than at 1000 K and 1 bar, and all else is at 0 K. Steam and hydrogen's other gaseous compounds are counted only as solids at 0 K, so in a crystal that hydrogen reduces easily the true formation energy is higher. With the Fermi level less than 1.62 eV above the valence-band top its energy is below zero, so it would form until it had pushed the Fermi level back.", "The remaining notes are on the crystal's structure and ground state.", "The crystal lies 41 meV per atom above another structure of this formula, a measured one (COD 7206075) in space group I4_1/amd.", "Another structure of this formula, a measured one (COD 9001681) in space group P4_2/mnm, lies 27 meV per atom below the crystal."], "on_the_method": {"known_error": "This sort of defect wasn't checked systematically, but donors' levels deeper than 0.1 eV were 0.4 eV from measured ones on average, and anion vacancies' 0.6 eV; formation energies were 0.5 eV off for Schottky and Frenkel pairs, nearly all in halides, and a like calculation of neutral oxygen vacancies was 0.8 eV off."}}, "run_times": {"this_property": ["Our DFT code, r²SCAN single point (12 atoms, 90 k-points): 7 s on 4 vCPUs (AMD EPYC).", "Our DFT code, HSE06 single point with band energies (12 atoms, 90 k-points, bands at 5 k-points): 59 s on 16 vCPUs (AMD EPYC).", "Our DFT code, r²SCAN single point with band energies (12 atoms, 160 k-points, bands at 4 k-points): 10 s on 4 vCPUs (AMD EPYC).", "Our DFT code, r²SCAN DFPT Γ-point phonons, permittivity and Born charges with their ground state (12 atoms, 126 k-points, further k-points of its own for the field's response): 22 s on 16 vCPUs (AMD EPYC).", "pydefect, finite-size charge corrections, 20 runs: 2 to 4 s each on 4 vCPUs (AMD EPYC), summing to 56 s.", "Its runs, timed or not, include those on the perfect crystal, and any on an element, but not those behind its hull of competing phases."]}}